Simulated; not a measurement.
{"material": "amorphous Ta₀.₆Al₀.₄O₁.₈N₀.₂ on 4H-SiC", "family": "amorphous insulators on GaN and silicon carbide", "design": {"channel": "4H-SiC", "host": "Ta", "guest": "Al", "share": 0.4, "nitrogen": 0.1}, "what": "one periodic stack of amorphous Ta₀.₆Al₀.₄O₁.₈N₀.₂ and 4H-SiC(0001), with two interfaces", "formula": "Al13Ta20C120H24N7O71Si120", "method": "Quenched from the melt with the learned potential PET-MAD, and partly relaxed in r²SCAN with the channel's inner planes held. The barriers use this stack's line-up, HSE06 edges for the channel, and dielectric-dependent PBE0 edges for the vibrating glass. The channel is two mirrored halves, whose backs are capped with hydrogen and face each other across a gap.", "check_against_measurements": {"summary": "Barriers for holes were compared with 18 photoemission values from three groups, mostly of simple oxides on GaN. A change of insulator within one group's values was 0.63 eV off, against 1.03 eV for predicting no change, but among the metal oxides alone it was hardly better than predicting no change. Barriers for electrons failed the same check (1.6 eV off, no better than no change), and oxynitrides, the interface's own dipole and the other properties are unchecked.", "properties": {"barrier for holes": {"bar": "missed, with an error in a change of 0.63 eV, where 0.5 was allowed and predicting no change gives 1.03", "least_change_taken_as_resolved": "0.65 eV"}}, "failed": {"barrier for electrons": "an error in a change of 1.63 eV, against a bar of 0.50 and 1.60 for predicting no change"}}, "known_limit": "Against 12 measured cases on GaN and SiC, ten of this method's conduction edges were within about 0.8 eV, as often high as low. MgO's was about 3 eV too low, and that of an oxide of Al and Ti 1.5 eV too high. So a change in the barrier for electrons between insulators was no better than predicting none.", "caveats": ["By our own rule, a cell is partly crystallised if its cations' strongest Bragg peak is over half a perfect crystal's. Glassy ones have 0.15 to 0.4 of it, and some lie between.", "The hybrid's gaps of these glasses can miss those of real films by about 2 eV either way. Silica's is 9.9 eV against a measured 8.9 (Afanas'ev and Stesmans, 2000), and MgO's barriers on GaN are 2.3 eV for holes and 0.1 for electrons, against a measured 1.2 and 2.8 (Supardan and colleagues, 2019)."], "quench_ps": 13.8, "partly_crystallised": false, "strongest_bragg_peak_of_the_cations": 0.315, "barriers_ev": {"electrons": 0.713, "holes": 1.606}, "r2scan_gap_at_one_k_point_ev": 1.783, "largest_force_left_ev_angstrom": 0.557, "structure_from_learned_potential": {"lattice_angstrom": [[9.228, 5.328, 0.0], [-9.228, 5.328, 0.0], [0.0, 0.0, 45.248]], "sites_fractional": [["Si", 0.9963, 0.4989, 0.6065], ["Si", 0.1646, 0.8356, 0.6057], ["Si", 0.9937, 0.9962, 0.6058], ["Si", 0.1598, 0.3343, 0.606], ["Si", 0.3296, 0.6648, 0.6068], ["Si", 0.3284, 0.1672, 0.6037], ["Si", 0.4972, 0.4996, 0.6064], ["Si", 0.6623, 0.8399, 0.6066], ["Si", 0.491, 1.0, 0.6061], ["Si", 0.6669, 0.3351, 0.6053], ["Si", 0.8316, 0.6662, 0.6064], ["Si", 0.8311, 0.1676, 0.6052], ["C", 0.163, 0.6666, 0.5929], ["C", 0.3287, 0.0004, 0.5909], ["C", 0.1603, 0.1661, 0.5923], ["C", 0.3316, 0.4991, 0.5921], ["C", 0.4943, 0.8336, 0.5923], ["C", 0.4987, 0.3345, 0.592], ["C", 0.6644, 0.6695, 0.5939], ["C", 0.8308, 0.0008, 0.5917], ["C", 0.6622, 0.1654, 0.592], ["C", 0.8326, 0.5017, 0.5917], ["C", 0.9969, 0.8319, 0.5918], ["C", 0.995, 0.3344, 0.5913], ["Si", 0.1659, 0.6665, 0.5506], ["Si", 0.3327, 0.9996, 0.5496], ["Si", 0.165, 0.1664, 0.5502], ["Si", 0.3333, 0.4999, 0.5504], ["Si", 0.4989, 0.8333, 0.5504], ["Si", 0.4999, 0.3338, 0.55], ["Si", 0.6662, 0.6674, 0.5508], ["Si", 0.8329, 0.0001, 0.5501], ["Si", 0.6658, 0.1662, 0.5502], ["Si", 0.8338, 0.5006, 0.5501], ["Si", 0.9995, 0.8328, 0.5501], ["Si", 0.999, 0.3337, 0.55], ["C", 0.1667, 0.5, 0.5362], ["C", 0.3333, 0.8333, 0.5362], ["C", 0.1667, 1.0, 0.5362], ["C", 0.3333, 0.3333, 0.5362], ["C", 0.5, 0.6667, 0.5362], ["C", 0.5, 0.1667, 0.5362], ["C", 0.6667, 0.5, 0.5362], ["C", 0.8333, 0.8333, 0.5362], ["C", 0.6667, 1.0, 0.5362], ["C", 0.8333, 0.3333, 0.5362], ["C", 0.0, 0.6667, 0.5362], ["C", 0.0, 0.1667, 0.5362], ["Si", 0.1667, 0.5, 0.4944], ["Si", 0.3333, 0.8333, 0.4944], ["Si", 0.1667, 1.0, 0.4944], ["Si", 0.3333, 0.3333, 0.4944], ["Si", 0.5, 0.6667, 0.4944], ["Si", 0.5, 0.1667, 0.4944], ["Si", 0.6667, 0.5, 0.4944], ["Si", 0.8333, 0.8333, 0.4944], ["Si", 0.6667, 1.0, 0.4944], ["Si", 0.8333, 0.3333, 0.4944], ["Si", 0.0, 0.6667, 0.4944], ["Si", 0.0, 0.1667, 0.4944], ["C", 0.1667, 0.6667, 0.4804], ["C", 0.3333, 0.0, 0.4804], ["C", 0.1667, 0.1667, 0.4804], ["C", 0.3333, 0.5, 0.4804], ["C", 0.5, 0.8333, 0.4804], ["C", 0.5, 0.3333, 0.4804], ["C", 0.6667, 0.6667, 0.4804], ["C", 0.8333, 0.0, 0.4804], ["C", 0.6667, 0.1667, 0.4804], ["C", 0.8333, 0.5, 0.4804], ["C", 0.0, 0.8333, 0.4804], ["C", 0.0, 0.3333, 0.4804], ["Si", 0.1667, 0.6667, 0.4387], ["Si", 0.3333, 0.0, 0.4387], ["Si", 0.1667, 0.1667, 0.4387], ["Si", 0.3333, 0.5, 0.4387], ["Si", 0.5, 0.8333, 0.4387], ["Si", 0.5, 0.3333, 0.4387], ["Si", 0.6667, 0.6667, 0.4387], ["Si", 0.8333, 0.0, 0.4387], ["Si", 0.6667, 0.1667, 0.4387], ["Si", 0.8333, 0.5, 0.4387], ["Si", 0.0, 0.8333, 0.4387], ["Si", 0.0, 0.3333, 0.4387], ["C", 1.0, 0.5, 0.4249], ["C", 0.1667, 0.8333, 0.4249], ["C", 0.0, 0.0, 0.4249], ["C", 0.1667, 0.3333, 0.4249], ["C", 0.3333, 0.6667, 0.4249], ["C", 0.3333, 0.1667, 0.4249], ["C", 0.5, 0.5, 0.4249], ["C", 0.6667, 0.8333, 0.4249], ["C", 0.5, 1.0, 0.4249], ["C", 0.6667, 0.3333, 0.4249], ["C", 0.8333, 0.6667, 0.4249], ["C", 0.8333, 0.1667, 0.4249], ["Si", 1.0, 0.5, 0.3831], ["Si", 0.1667, 0.8333, 0.3831], ["Si", 0.0, 0.0, 0.3831], ["Si", 0.1667, 0.3333, 0.3831], ["Si", 0.3333, 0.6667, 0.3831], ["Si", 0.3333, 0.1667, 0.3831], ["Si", 0.5, 0.5, 0.3831], ["Si", 0.6667, 0.8333, 0.3831], ["Si", 0.5, 1.0, 0.3831], ["Si", 0.6667, 0.3333, 0.3831], ["Si", 0.8333, 0.6667, 0.3831], ["Si", 0.8333, 0.1667, 0.3831], ["C", 0.1667, 0.6667, 0.3691], ["C", 0.3333, 0.0, 0.3691], ["C", 0.1667, 0.1667, 0.3691], ["C", 0.3333, 0.5, 0.3691], ["C", 0.5, 0.8333, 0.3691], ["C", 0.5, 0.3333, 0.3691], ["C", 0.6667, 0.6667, 0.3691], ["C", 0.8333, 0.0, 0.3691], ["C", 0.6667, 0.1667, 0.3691], ["C", 0.8333, 0.5, 0.3691], ["C", 0.0, 0.8333, 0.3691], ["C", 0.0, 0.3333, 0.3691], ["H", 0.1667, 0.6667, 0.3455], ["H", 0.3333, 0.0, 0.3455], ["H", 0.1667, 0.1667, 0.3455], ["H", 0.3333, 0.5, 0.3455], ["H", 0.5, 0.8333, 0.3455], ["H", 0.5, 0.3333, 0.3455], ["H", 0.6667, 0.6667, 0.3455], ["H", 0.8333, 0.0, 0.3455], ["H", 0.6667, 0.1667, 0.3455], ["H", 0.8333, 0.5, 0.3455], ["H", 0.0, 0.8333, 0.3455], ["H", 0.0, 0.3333, 0.3455], ["Si", 0.0061, 0.5047, 0.9998], ["Si", 0.169, 0.8389, 0.0007], ["Si", 0.0019, 0.0025, 0.9994], ["Si", 0.1643, 0.3353, 1.0], ["Si", 0.3386, 0.673, 0.0006], ["Si", 0.3321, 0.1697, 0.0002], ["Si", 0.4996, 0.4971, 0.9979], ["Si", 0.6705, 0.841, 0.0006], ["Si", 0.5008, 0.0053, 0.0], ["Si", 0.6657, 0.3332, 0.0001], ["Si", 0.838, 0.67, 0.0005], ["Si", 0.8345, 0.1729, 0.0006], ["C", 0.1711, 0.6729, 0.0139], ["C", 0.3345, 0.0048, 0.0142], ["C", 0.1671, 0.1696, 0.0137], ["C", 0.3344, 0.5017, 0.0125], ["C", 0.5037, 0.8393, 0.0146], ["C", 0.4999, 0.334, 0.0139], ["C", 0.667, 0.6684, 0.012], ["C", 0.8372, 0.0056, 0.0137], ["C", 0.6679, 0.1696, 0.0143], ["C", 0.8342, 0.5011, 0.0131], ["C", 0.0016, 0.8368, 0.0145], ["C", 0.0009, 0.336, 0.0146], ["Si", 0.1675, 0.6678, 0.0556], ["Si", 0.3336, 0.0009, 0.0558], ["Si", 0.1666, 0.167, 0.0556], ["Si", 0.3335, 0.5001, 0.0551], ["Si", 0.5007, 0.8346, 0.0559], ["Si", 0.4998, 0.3333, 0.0556], ["Si", 0.6663, 0.6667, 0.055], ["Si", 0.8342, 0.0011, 0.0556], ["Si", 0.6668, 0.1671, 0.0558], ["Si", 0.8334, 0.4999, 0.0553], ["Si", 0.0003, 0.8341, 0.0559], ["Si", 0.0001, 0.3336, 0.0559], ["C", 0.1667, 0.5, 0.0694], ["C", 0.3333, 0.8333, 0.0694], ["C", 0.1667, 1.0, 0.0694], ["C", 0.3333, 0.3333, 0.0694], ["C", 0.5, 0.6667, 0.0694], ["C", 0.5, 0.1667, 0.0694], ["C", 0.6667, 0.5, 0.0694], ["C", 0.8333, 0.8333, 0.0694], ["C", 0.6667, 1.0, 0.0694], ["C", 0.8333, 0.3333, 0.0694], ["C", 0.0, 0.6667, 0.0694], ["C", 0.0, 0.1667, 0.0694], ["Si", 0.1667, 0.5, 0.1113], ["Si", 0.3333, 0.8333, 0.1113], ["Si", 0.1667, 1.0, 0.1113], ["Si", 0.3333, 0.3333, 0.1113], ["Si", 0.5, 0.6667, 0.1113], ["Si", 0.5, 0.1667, 0.1113], ["Si", 0.6667, 0.5, 0.1113], ["Si", 0.8333, 0.8333, 0.1113], ["Si", 0.6667, 1.0, 0.1113], ["Si", 0.8333, 0.3333, 0.1113], ["Si", 0.0, 0.6667, 0.1113], ["Si", 0.0, 0.1667, 0.1113], ["C", 0.1667, 0.6667, 0.1252], ["C", 0.3333, 0.0, 0.1252], ["C", 0.1667, 0.1667, 0.1252], ["C", 0.3333, 0.5, 0.1252], ["C", 0.5, 0.8333, 0.1252], ["C", 0.5, 0.3333, 0.1252], ["C", 0.6667, 0.6667, 0.1252], ["C", 0.8333, 0.0, 0.1252], ["C", 0.6667, 0.1667, 0.1252], ["C", 0.8333, 0.5, 0.1252], ["C", 0.0, 0.8333, 0.1252], ["C", 0.0, 0.3333, 0.1252], ["Si", 0.1667, 0.6667, 0.1669], ["Si", 0.3333, 0.0, 0.1669], ["Si", 0.1667, 0.1667, 0.1669], ["Si", 0.3333, 0.5, 0.1669], ["Si", 0.5, 0.8333, 0.1669], ["Si", 0.5, 0.3333, 0.1669], ["Si", 0.6667, 0.6667, 0.1669], ["Si", 0.8333, 0.0, 0.1669], ["Si", 0.6667, 0.1667, 0.1669], ["Si", 0.8333, 0.5, 0.1669], ["Si", 0.0, 0.8333, 0.1669], ["Si", 0.0, 0.3333, 0.1669], ["C", 1.0, 0.5, 0.1807], ["C", 0.1667, 0.8333, 0.1807], ["C", 0.0, 0.0, 0.1807], ["C", 0.1667, 0.3333, 0.1807], ["C", 0.3333, 0.6667, 0.1807], ["C", 0.3333, 0.1667, 0.1807], ["C", 0.5, 0.5, 0.1807], ["C", 0.6667, 0.8333, 0.1807], ["C", 0.5, 1.0, 0.1807], ["C", 0.6667, 0.3333, 0.1807], ["C", 0.8333, 0.6667, 0.1807], ["C", 0.8333, 0.1667, 0.1807], ["Si", 1.0, 0.5, 0.2226], ["Si", 0.1667, 0.8333, 0.2226], ["Si", 0.0, 0.0, 0.2226], ["Si", 0.1667, 0.3333, 0.2226], ["Si", 0.3333, 0.6667, 0.2226], ["Si", 0.3333, 0.1667, 0.2226], ["Si", 0.5, 0.5, 0.2226], ["Si", 0.6667, 0.8333, 0.2226], ["Si", 0.5, 1.0, 0.2226], ["Si", 0.6667, 0.3333, 0.2226], ["Si", 0.8333, 0.6667, 0.2226], ["Si", 0.8333, 0.1667, 0.2226], ["C", 0.1667, 0.6667, 0.2365], ["C", 0.3333, 0.0, 0.2365], ["C", 0.1667, 0.1667, 0.2365], ["C", 0.3333, 0.5, 0.2365], ["C", 0.5, 0.8333, 0.2365], ["C", 0.5, 0.3333, 0.2365], ["C", 0.6667, 0.6667, 0.2365], ["C", 0.8333, 0.0, 0.2365], ["C", 0.6667, 0.1667, 0.2365], ["C", 0.8333, 0.5, 0.2365], ["C", 0.0, 0.8333, 0.2365], ["C", 0.0, 0.3333, 0.2365], ["H", 0.1667, 0.6667, 0.2602], ["H", 0.3333, 0.0, 0.2602], ["H", 0.1667, 0.1667, 0.2602], ["H", 0.3333, 0.5, 0.2602], ["H", 0.5, 0.8333, 0.2602], ["H", 0.5, 0.3333, 0.2602], ["H", 0.6667, 0.6667, 0.2602], ["H", 0.8333, 0.0, 0.2602], ["H", 0.6667, 0.1667, 0.2602], ["H", 0.8333, 0.5, 0.2602], ["H", 0.0, 0.8333, 0.2602], ["H", 0.0, 0.3333, 0.2602], ["Al", 0.0922, 0.7211, 0.7828], ["O", 0.8398, 0.663, 0.6431], ["O", 0.8702, 0.475, 0.8546], ["O", 0.1713, 0.8573, 0.6423], ["O", 0.8182, 0.6727, 0.8729], ["Al", 0.0531, 0.6076, 0.7144], ["Ta", 0.136, 0.2907, 0.8787], ["N", 0.0267, 0.5008, 0.9634], ["O", 0.9454, 0.2697, 0.8697], ["O", 0.3698, 0.4798, 0.7978], ["O", 0.6476, 0.3147, 0.9634], ["O", 0.2313, 0.7367, 0.856], ["Ta", 0.6583, 0.6547, 0.8936], ["O", 0.25, 0.2595, 0.908], ["O", 0.9359, 0.6635, 0.8011], ["O", 0.0899, 0.6994, 0.7459], ["Ta", 0.3147, 0.5459, 0.7269], ["O", 0.1788, 0.2083, 0.7856], ["O", 0.3337, 0.995, 0.866], ["O", 0.6979, 0.2186, 0.6863], ["O", 0.3889, 0.4106, 0.738], ["O", 0.5359, 0.6321, 0.704], ["O", 0.6873, 0.3538, 0.6408], ["O", 0.8344, 0.8448, 0.9171], ["O", 0.349, 0.8507, 0.9168], ["Ta", 0.475, 0.453, 0.6837], ["O", 0.425, 0.028, 0.7023], ["O", 0.2603, 0.4091, 0.8495], ["O", 0.1466, 0.3161, 0.9635], ["O", 0.9163, 0.4266, 0.705], ["O", 0.9628, 0.6616, 0.6878], ["Al", 0.148, 0.1756, 0.9404], ["Ta", 0.8026, 0.2426, 0.8421], ["Ta", 0.8299, 0.4573, 0.6724], ["O", 0.1392, 0.9572, 0.6901], ["Al", 0.3592, 0.3337, 0.7729], ["O", 0.1394, 0.4472, 0.9061], ["Ta", 0.839, 0.5145, 0.8934], ["O", 0.4826, 0.8342, 0.8091], ["O", 0.8262, 0.8298, 0.6985], ["Al", 0.6631, 0.1723, 0.9392], ["N", 0.4765, 0.0021, 0.6448], ["Al", 0.81, 0.5224, 0.8197], ["O", 0.659, 0.5412, 0.8238], ["O", 0.322, 0.1677, 0.9622], ["Al", 0.8328, 0.0037, 0.9367], ["O", 0.8644, 0.6867, 0.9644], ["O", 0.1792, 0.6305, 0.8015], ["Al", 0.668, 0.81, 0.7172], ["Al", 0.1916, 0.4987, 0.6627], ["Al", 0.3374, 0.0176, 0.9428], ["N", 0.4966, 0.0135, 0.9621], ["Ta", 0.1769, 0.4617, 0.7958], ["O", 0.6769, 0.02, 0.9217], ["Ta", 0.0206, 0.1355, 0.8113], ["O", 0.7436, 0.3362, 0.8091], ["N", 0.9998, 0.305, 0.8114], ["O", 0.1935, 0.5868, 0.6978], ["O", 0.7446, 0.0593, 0.8285], ["Al", 0.4782, 0.1708, 0.8765], ["O", 0.3239, 0.1613, 0.6398], ["Ta", 0.9563, 0.8329, 0.6722], ["O", 0.3169, 0.649, 0.6422], ["Ta", 0.3546, 0.8958, 0.8243], ["O", 0.8282, 0.1799, 0.9636], ["Ta", 0.6656, 0.9427, 0.7879], ["O", 0.8222, 0.1598, 0.6415], ["O", 0.3703, 0.6965, 0.965], ["O", 0.8198, 0.344, 0.9183], ["O", 0.1804, 0.9676, 0.9164], ["O", 0.156, 0.4419, 0.7548], ["Ta", 0.6534, 0.0269, 0.6639], ["O", 0.6578, 0.4426, 0.6958], ["N", 0.0144, 0.6861, 0.9084], ["O", 0.1733, 0.8621, 0.9644], ["O", 0.6785, 0.8675, 0.9642], ["N", 0.0025, 0.0013, 0.9608], ["O", 0.4469, 0.2982, 0.8595], ["O", 0.6491, 0.0924, 0.7741], ["O", 0.5027, 0.4925, 0.6435], ["O", 0.8677, 0.9781, 0.7934], ["Ta", 0.5558, 0.2257, 0.7107], ["O", 0.1444, 0.344, 0.6409], ["Ta", 0.505, 0.8397, 0.9385], ["O", 0.4022, 0.2407, 0.6906], ["O", 0.5583, 0.2492, 0.7506], ["Ta", 0.9886, 0.8274, 0.9368], ["O", 0.4883, 0.1762, 0.9183], ["O", 0.498, 0.4705, 0.9625], ["O", 0.0692, 0.1205, 0.8511], ["O", 0.9857, 0.1618, 0.9203], ["O", 0.6591, 0.8706, 0.6421], ["Al", 0.5788, 0.2166, 0.7894], ["Ta", 0.0034, 0.3633, 0.9362], ["O", 0.2897, 0.4299, 0.6861], ["O", 0.9932, 0.4916, 0.644], ["O", 0.9765, 0.9684, 0.6418], ["Ta", 0.4669, 0.4381, 0.833], ["O", 0.4666, 0.3049, 0.7978], ["O", 0.4869, 0.087, 0.8186], ["O", 0.225, 0.8919, 0.7978], ["O", 0.6735, 0.8427, 0.7549], ["N", 0.6508, 0.4855, 0.9109], ["O", 0.653, 0.2066, 0.869], ["Al", 0.5292, 0.3526, 0.9397], ["O", 0.6421, 0.9407, 0.6995], ["Ta", 0.3137, 0.0241, 0.6674], ["Ta", 0.206, 0.8182, 0.8893], ["O", 0.3985, 0.7116, 0.7452], ["O", 0.5407, 0.7239, 0.9139], ["O", 0.5269, 0.5943, 0.8632]]}, "structure_after_r2scan": {"lattice_angstrom": [[9.228, 5.328, 0.0], [-9.228, 5.328, 0.0], [0.0, 0.0, 45.248]], "sites_fractional": [["Si", 0.9964, 0.4963, 0.6046], ["Si", 0.165, 0.8332, 0.6057], ["Si", 0.994, 0.9939, 0.6057], ["Si", 0.161, 0.3311, 0.606], ["Si", 0.3303, 0.6613, 0.6068], ["Si", 0.3299, 0.1648, 0.6042], ["Si", 0.4974, 0.4967, 0.6043], ["Si", 0.6634, 0.8343, 0.6053], ["Si", 0.4929, 0.997, 0.6059], ["Si", 0.6657, 0.3327, 0.6052], ["Si", 0.8322, 0.6636, 0.6059], ["Si", 0.8277, 0.1614, 0.6063], ["C", 0.1647, 0.6652, 0.5927], ["C", 0.3296, 0.9981, 0.5911], ["C", 0.1615, 0.1635, 0.5925], ["C", 0.331, 0.4966, 0.5916], ["C", 0.4948, 0.8303, 0.5921], ["C", 0.4984, 0.3312, 0.5914], ["C", 0.6657, 0.6661, 0.5928], ["C", 0.8314, 0.9982, 0.5914], ["C", 0.6624, 0.1641, 0.5921], ["C", 0.8314, 0.4989, 0.5912], ["C", 0.9974, 0.8297, 0.5918], ["C", 0.9943, 0.3292, 0.5918], ["Si", 0.1666, 0.6667, 0.5505], ["Si", 0.3329, 0.9993, 0.5498], ["Si", 0.1653, 0.166, 0.5503], ["Si", 0.3329, 0.4995, 0.5501], ["Si", 0.4987, 0.8327, 0.5504], ["Si", 0.4998, 0.3327, 0.5498], ["Si", 0.6668, 0.6669, 0.5503], ["Si", 0.8332, 0.0001, 0.5501], ["Si", 0.6659, 0.166, 0.5503], ["Si", 0.8331, 0.5, 0.5498], ["Si", 0.9995, 0.8324, 0.5501], ["Si", 0.9985, 0.3321, 0.5502], ["C", 0.1667, 0.5, 0.5362], ["C", 0.3333, 0.8333, 0.5362], ["C", 0.1667, 1.0, 0.5362], ["C", 0.3333, 0.3333, 0.5362], ["C", 0.5, 0.6667, 0.5362], ["C", 0.5, 0.1667, 0.5362], ["C", 0.6667, 0.5, 0.5362], ["C", 0.8333, 0.8333, 0.5362], ["C", 0.6667, 1.0, 0.5362], ["C", 0.8333, 0.3333, 0.5362], ["C", 0.0, 0.6667, 0.5362], ["C", 0.0, 0.1667, 0.5362], ["Si", 0.1667, 0.5, 0.4944], ["Si", 0.3333, 0.8333, 0.4944], ["Si", 0.1667, 1.0, 0.4944], ["Si", 0.3333, 0.3333, 0.4944], ["Si", 0.5, 0.6667, 0.4944], ["Si", 0.5, 0.1667, 0.4944], ["Si", 0.6667, 0.5, 0.4944], ["Si", 0.8333, 0.8333, 0.4944], ["Si", 0.6667, 1.0, 0.4944], ["Si", 0.8333, 0.3333, 0.4944], ["Si", 0.0, 0.6667, 0.4944], ["Si", 0.0, 0.1667, 0.4944], ["C", 0.1667, 0.6667, 0.4804], ["C", 0.3333, 0.0, 0.4804], ["C", 0.1667, 0.1667, 0.4804], ["C", 0.3333, 0.5, 0.4804], ["C", 0.5, 0.8333, 0.4804], ["C", 0.5, 0.3333, 0.4804], ["C", 0.6667, 0.6667, 0.4804], ["C", 0.8333, 0.0, 0.4804], ["C", 0.6667, 0.1667, 0.4804], ["C", 0.8333, 0.5, 0.4804], ["C", 0.0, 0.8333, 0.4804], ["C", 0.0, 0.3333, 0.4804], ["Si", 0.1667, 0.6667, 0.4387], ["Si", 0.3333, 0.0, 0.4387], ["Si", 0.1667, 0.1667, 0.4387], ["Si", 0.3333, 0.5, 0.4387], ["Si", 0.5, 0.8333, 0.4387], ["Si", 0.5, 0.3333, 0.4387], ["Si", 0.6667, 0.6667, 0.4387], ["Si", 0.8333, 0.0, 0.4387], ["Si", 0.6667, 0.1667, 0.4387], ["Si", 0.8333, 0.5, 0.4387], ["Si", 0.0, 0.8333, 0.4387], ["Si", 0.0, 0.3333, 0.4387], ["C", 1.0, 0.5, 0.4249], ["C", 0.1667, 0.8333, 0.4249], ["C", 0.0, 0.0, 0.4249], ["C", 0.1667, 0.3333, 0.4249], ["C", 0.3333, 0.6667, 0.4249], ["C", 0.3333, 0.1667, 0.4249], ["C", 0.5, 0.5, 0.4249], ["C", 0.6667, 0.8333, 0.4249], ["C", 0.5, 1.0, 0.4249], ["C", 0.6667, 0.3333, 0.4249], ["C", 0.8333, 0.6667, 0.4249], ["C", 0.8333, 0.1667, 0.4249], ["Si", 1.0, 0.5, 0.3831], ["Si", 0.1667, 0.8333, 0.3831], ["Si", 0.0, 0.0, 0.3831], ["Si", 0.1667, 0.3333, 0.3831], ["Si", 0.3333, 0.6667, 0.3831], ["Si", 0.3333, 0.1667, 0.3831], ["Si", 0.5, 0.5, 0.3831], ["Si", 0.6667, 0.8333, 0.3831], ["Si", 0.5, 1.0, 0.3831], ["Si", 0.6667, 0.3333, 0.3831], ["Si", 0.8333, 0.6667, 0.3831], ["Si", 0.8333, 0.1667, 0.3831], ["C", 0.1667, 0.6667, 0.3691], ["C", 0.3333, 0.0, 0.3691], ["C", 0.1667, 0.1667, 0.3691], ["C", 0.3333, 0.5, 0.3691], ["C", 0.5, 0.8333, 0.3691], ["C", 0.5, 0.3333, 0.3691], ["C", 0.6667, 0.6667, 0.3691], ["C", 0.8333, 0.0, 0.3691], ["C", 0.6667, 0.1667, 0.3691], ["C", 0.8333, 0.5, 0.3691], ["C", 0.0, 0.8333, 0.3691], ["C", 0.0, 0.3333, 0.3691], ["H", 0.1667, 0.6667, 0.3455], ["H", 0.3333, 0.0, 0.3455], ["H", 0.1667, 0.1667, 0.3455], ["H", 0.3333, 0.5, 0.3455], ["H", 0.5, 0.8333, 0.3455], ["H", 0.5, 0.3333, 0.3455], ["H", 0.6667, 0.6667, 0.3455], ["H", 0.8333, 0.0, 0.3455], ["H", 0.6667, 0.1667, 0.3455], ["H", 0.8333, 0.5, 0.3455], ["H", 0.0, 0.8333, 0.3455], ["H", 0.0, 0.3333, 0.3455], ["Si", 0.0068, 0.5035, 0.9997], ["Si", 0.1689, 0.8367, 0.0012], ["Si", 0.001, 0.0001, 0.9996], ["Si", 0.1651, 0.3332, 0.0001], ["Si", 0.3397, 0.6716, 0.0001], ["Si", 0.3326, 0.1681, 0.0008], ["Si", 0.5001, 0.4956, 0.998], ["Si", 0.6701, 0.8385, 0.0005], ["Si", 0.5017, 0.0035, 0.0002], ["Si", 0.6665, 0.3326, 0.0005], ["Si", 0.8388, 0.6684, 0.0006], ["Si", 0.8353, 0.1714, 0.0009], ["C", 0.1719, 0.671, 0.0137], ["C", 0.3352, 0.0032, 0.0144], ["C", 0.1671, 0.1678, 0.0139], ["C", 0.335, 0.5006, 0.0124], ["C", 0.5039, 0.8373, 0.0145], ["C", 0.5006, 0.3329, 0.0141], ["C", 0.6677, 0.6672, 0.0119], ["C", 0.8364, 0.0037, 0.0138], ["C", 0.6687, 0.1687, 0.0144], ["C", 0.8351, 0.5001, 0.0132], ["C", 0.0017, 0.8351, 0.0147], ["C", 0.0018, 0.3349, 0.0146], ["Si", 0.1677, 0.6674, 0.0555], ["Si", 0.3337, 0.0006, 0.0559], ["Si", 0.1665, 0.1666, 0.0556], ["Si", 0.3336, 0.4999, 0.055], ["Si", 0.5007, 0.8342, 0.0558], ["Si", 0.4998, 0.3331, 0.0557], ["Si", 0.6664, 0.6664, 0.0549], ["Si", 0.834, 0.0008, 0.0556], ["Si", 0.6669, 0.1668, 0.0559], ["Si", 0.8336, 0.4997, 0.0553], ["Si", 0.0003, 0.8338, 0.056], ["Si", 0.0002, 0.3334, 0.0559], ["C", 0.1667, 0.5, 0.0694], ["C", 0.3333, 0.8333, 0.0694], ["C", 0.1667, 1.0, 0.0694], ["C", 0.3333, 0.3333, 0.0694], ["C", 0.5, 0.6667, 0.0694], ["C", 0.5, 0.1667, 0.0694], ["C", 0.6667, 0.5, 0.0694], ["C", 0.8333, 0.8333, 0.0694], ["C", 0.6667, 1.0, 0.0694], ["C", 0.8333, 0.3333, 0.0694], ["C", 0.0, 0.6667, 0.0694], ["C", 0.0, 0.1667, 0.0694], ["Si", 0.1667, 0.5, 0.1113], ["Si", 0.3333, 0.8333, 0.1113], ["Si", 0.1667, 1.0, 0.1113], ["Si", 0.3333, 0.3333, 0.1113], ["Si", 0.5, 0.6667, 0.1113], ["Si", 0.5, 0.1667, 0.1113], ["Si", 0.6667, 0.5, 0.1113], ["Si", 0.8333, 0.8333, 0.1113], ["Si", 0.6667, 1.0, 0.1113], ["Si", 0.8333, 0.3333, 0.1113], ["Si", 0.0, 0.6667, 0.1113], ["Si", 0.0, 0.1667, 0.1113], ["C", 0.1667, 0.6667, 0.1252], ["C", 0.3333, 0.0, 0.1252], ["C", 0.1667, 0.1667, 0.1252], ["C", 0.3333, 0.5, 0.1252], ["C", 0.5, 0.8333, 0.1252], ["C", 0.5, 0.3333, 0.1252], ["C", 0.6667, 0.6667, 0.1252], ["C", 0.8333, 0.0, 0.1252], ["C", 0.6667, 0.1667, 0.1252], ["C", 0.8333, 0.5, 0.1252], ["C", 0.0, 0.8333, 0.1252], ["C", 0.0, 0.3333, 0.1252], ["Si", 0.1667, 0.6667, 0.1669], ["Si", 0.3333, 0.0, 0.1669], ["Si", 0.1667, 0.1667, 0.1669], ["Si", 0.3333, 0.5, 0.1669], ["Si", 0.5, 0.8333, 0.1669], ["Si", 0.5, 0.3333, 0.1669], ["Si", 0.6667, 0.6667, 0.1669], ["Si", 0.8333, 0.0, 0.1669], ["Si", 0.6667, 0.1667, 0.1669], ["Si", 0.8333, 0.5, 0.1669], ["Si", 0.0, 0.8333, 0.1669], ["Si", 0.0, 0.3333, 0.1669], ["C", 1.0, 0.5, 0.1807], ["C", 0.1667, 0.8333, 0.1807], ["C", 0.0, 0.0, 0.1807], ["C", 0.1667, 0.3333, 0.1807], ["C", 0.3333, 0.6667, 0.1807], ["C", 0.3333, 0.1667, 0.1807], ["C", 0.5, 0.5, 0.1807], ["C", 0.6667, 0.8333, 0.1807], ["C", 0.5, 1.0, 0.1807], ["C", 0.6667, 0.3333, 0.1807], ["C", 0.8333, 0.6667, 0.1807], ["C", 0.8333, 0.1667, 0.1807], ["Si", 1.0, 0.5, 0.2226], ["Si", 0.1667, 0.8333, 0.2226], ["Si", 0.0, 0.0, 0.2226], ["Si", 0.1667, 0.3333, 0.2226], ["Si", 0.3333, 0.6667, 0.2226], ["Si", 0.3333, 0.1667, 0.2226], ["Si", 0.5, 0.5, 0.2226], ["Si", 0.6667, 0.8333, 0.2226], ["Si", 0.5, 1.0, 0.2226], ["Si", 0.6667, 0.3333, 0.2226], ["Si", 0.8333, 0.6667, 0.2226], ["Si", 0.8333, 0.1667, 0.2226], ["C", 0.1667, 0.6667, 0.2365], ["C", 0.3333, 0.0, 0.2365], ["C", 0.1667, 0.1667, 0.2365], ["C", 0.3333, 0.5, 0.2365], ["C", 0.5, 0.8333, 0.2365], ["C", 0.5, 0.3333, 0.2365], ["C", 0.6667, 0.6667, 0.2365], ["C", 0.8333, 0.0, 0.2365], ["C", 0.6667, 0.1667, 0.2365], ["C", 0.8333, 0.5, 0.2365], ["C", 0.0, 0.8333, 0.2365], ["C", 0.0, 0.3333, 0.2365], ["H", 0.1667, 0.6667, 0.2602], ["H", 0.3333, 0.0, 0.2602], ["H", 0.1667, 0.1667, 0.2602], ["H", 0.3333, 0.5, 0.2602], ["H", 0.5, 0.8333, 0.2602], ["H", 0.5, 0.3333, 0.2602], ["H", 0.6667, 0.6667, 0.2602], ["H", 0.8333, 0.0, 0.2602], ["H", 0.6667, 0.1667, 0.2602], ["H", 0.8333, 0.5, 0.2602], ["H", 0.0, 0.8333, 0.2602], ["H", 0.0, 0.3333, 0.2602], ["Al", 0.1014, 0.6723, 0.7824], ["O", 0.8434, 0.6585, 0.6434], ["O", 0.8548, 0.4461, 0.857], ["O", 0.1699, 0.8531, 0.6423], ["O", 0.8163, 0.6642, 0.8715], ["Al", 0.0555, 0.5794, 0.7118], ["Ta", 0.1348, 0.2822, 0.8811], ["N", 0.0271, 0.4982, 0.963], ["O", 0.9377, 0.2536, 0.8731], ["O", 0.3807, 0.4502, 0.7984], ["O", 0.6498, 0.3147, 0.9638], ["O", 0.2695, 0.7495, 0.8576], ["Ta", 0.6632, 0.656, 0.8931], ["O", 0.2574, 0.2636, 0.9093], ["O", 0.9485, 0.6161, 0.8017], ["O", 0.0973, 0.6405, 0.7461], ["Ta", 0.2878, 0.4709, 0.7298], ["O", 0.1683, 0.1894, 0.7956], ["O", 0.3083, 0.0078, 0.8692], ["O", 0.6956, 0.1469, 0.696], ["O", 0.352, 0.3381, 0.742], ["O", 0.5923, 0.588, 0.7004], ["O", 0.679, 0.3511, 0.6414], ["O", 0.8362, 0.8417, 0.9167], ["O", 0.3536, 0.8627, 0.9171], ["Ta", 0.4987, 0.422, 0.6789], ["O", 0.4103, 0.9945, 0.7026], ["O", 0.2503, 0.3923, 0.8481], ["O", 0.1461, 0.3114, 0.9636], ["O", 0.9116, 0.412, 0.6984], ["O", 0.9757, 0.6644, 0.689], ["Al", 0.1526, 0.1682, 0.9413], ["Ta", 0.7923, 0.2076, 0.8454], ["Ta", 0.8425, 0.475, 0.6686], ["O", 0.1407, 0.9607, 0.6901], ["Al", 0.3443, 0.2842, 0.7781], ["O", 0.138, 0.4432, 0.906], ["Ta", 0.8427, 0.5154, 0.8943], ["O", 0.5024, 0.7853, 0.8057], ["O", 0.8284, 0.8352, 0.6977], ["Al", 0.6645, 0.1712, 0.9401], ["N", 0.4791, 0.9933, 0.6448], ["Al", 0.811, 0.4862, 0.8203], ["O", 0.67, 0.5232, 0.8209], ["O", 0.3218, 0.1643, 0.963], ["Al", 0.8369, 0.0014, 0.9375], ["O", 0.8663, 0.6821, 0.9645], ["O", 0.2002, 0.6026, 0.8063], ["Al", 0.6427, 0.761, 0.7159], ["Al", 0.2311, 0.4885, 0.6643], ["Al", 0.3371, 0.0132, 0.9439], ["N", 0.4995, 0.0123, 0.9622], ["Ta", 0.1787, 0.4189, 0.8039], ["O", 0.6818, 0.0202, 0.9223], ["Ta", 0.9962, 0.0997, 0.8189], ["O", 0.7338, 0.2974, 0.8121], ["N", 0.9871, 0.2768, 0.8155], ["O", 0.1872, 0.5367, 0.6989], ["O", 0.7706, 0.0289, 0.8326], ["Al", 0.475, 0.1605, 0.879], ["O", 0.3329, 0.1613, 0.6404], ["Ta", 0.9604, 0.8362, 0.6727], ["O", 0.3215, 0.6425, 0.6425], ["Ta", 0.3617, 0.8335, 0.8191], ["O", 0.8312, 0.1788, 0.9636], ["Ta", 0.6875, 0.9111, 0.787], ["O", 0.8058, 0.142, 0.6422], ["O", 0.3724, 0.6954, 0.9643], ["O", 0.8199, 0.3428, 0.9185], ["O", 0.1793, 0.973, 0.9193], ["O", 0.1531, 0.4086, 0.7622], ["Ta", 0.6402, 0.9913, 0.6652], ["O", 0.6625, 0.3942, 0.6961], ["N", 0.02, 0.6936, 0.9067], ["O", 0.1727, 0.8568, 0.9649], ["O", 0.6772, 0.863, 0.9639], ["N", 0.9989, 0.9982, 0.9612], ["O", 0.4711, 0.3019, 0.8617], ["O", 0.6736, 0.0667, 0.7774], ["O", 0.5037, 0.4881, 0.6408], ["O", 0.8791, 0.9373, 0.7956], ["Ta", 0.563, 0.1878, 0.7129], ["O", 0.1544, 0.3392, 0.6413], ["Ta", 0.5074, 0.8389, 0.9378], ["O", 0.4122, 0.2134, 0.6912], ["O", 0.5554, 0.2, 0.7531], ["Ta", 0.9912, 0.8238, 0.9369], ["O", 0.4928, 0.1791, 0.9196], ["O", 0.4972, 0.4681, 0.9626], ["O", 0.0618, 0.0995, 0.8578], ["O", 0.9925, 0.1582, 0.9203], ["O", 0.6603, 0.851, 0.641], ["Al", 0.5736, 0.175, 0.7918], ["Ta", 0.0043, 0.3593, 0.9368], ["O", 0.3192, 0.4134, 0.6881], ["O", 0.986, 0.49, 0.6411], ["O", 0.9772, 0.9662, 0.6417], ["Ta", 0.4837, 0.43, 0.8333], ["O", 0.4616, 0.2606, 0.8008], ["O", 0.4869, 0.0289, 0.8186], ["O", 0.2416, 0.8483, 0.7923], ["O", 0.6893, 0.8275, 0.7521], ["N", 0.6579, 0.4922, 0.9121], ["O", 0.6321, 0.157, 0.8697], ["Al", 0.5338, 0.3547, 0.9401], ["O", 0.5832, 0.8591, 0.6956], ["Ta", 0.3169, 0.0161, 0.6681], ["Ta", 0.2161, 0.8313, 0.8882], ["O", 0.4314, 0.6445, 0.7383], ["O", 0.5422, 0.7313, 0.9104], ["O", 0.5326, 0.5863, 0.8615]]}, "definitions": "The barrier for holes is the channel's valence edge less the insulator's, and that for electrons is the insulator's conduction edge less the channel's. By our own rule, the glass's valence edge passes over one filled level for every 20 anions, which in oxides usually puts it 0.2 to 0.7 eV under the highest, and with nitrogen can put it further. Its conduction edge passes over up to as many empty levels that are spread over fewer than ten atoms.", "run_times": ["r²SCAN and HSE06 on the channel's crystal (8 atoms): 8 s on 16 vCPUs (Intel Xeon).", "melt, quench and vibrations of the glass with PET-MAD, 6 runs (105 atoms): 2,579 to 3,092 s each on 4 vCPUs (AMD EPYC).", "r²SCAN relaxation of the glass in the DFT code, 6 runs (105 atoms): 155 to 717 s each on 16 vCPUs (AMD EPYC, Intel Xeon).", "levels of the glass in the DFT code, once with HSE06 and twice with dielectric-dependent PBE0, 6 runs (105 atoms): 257 to 639 s each on 16 vCPUs (AMD EPYC, Intel Xeon).", "melt and quench of the insulator on the channel with PET-MAD, 10 runs (279 atoms): 1,006 to 2,293 s each on 16 vCPUs (AMD EPYC).", "r²SCAN relaxation of the stack in the DFT code, 10 runs (375 atoms): 173 to 444 s each on 16 vCPUs (AMD EPYC, Intel Xeon)."]}